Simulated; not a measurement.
{"formula": "ScZr2NiAu2Al3", "space_group": "Amm2", "property": "orbital make-up of the electronic states", "method": {"name": "r²SCAN, with Löwdin's projections of the states", "program": "our DFT code", "known_error": "In our tests on 61 crystals, our DFT code and VASP agreed within 0.05 eV on a centre and 1 point on a share nine times in ten, but another choice of orbitals often changes a share by 10 to 60% of itself, and typically moves a centre by 0.1 eV, or by 0.3 for an early metal's d and 0.7 for a metal's p."}, "notes": ["Our DFT code projects the states on free atoms' orbitals, made orthogonal by Löwdin's method, and our own script averages over energy, so counts and shares are approximate.", "A shell's centre is the mean energy of the middle 80% of its filled states, over all its element's atoms, and its marks are the means around their 10% and 90% points. Its count includes its share of the bonds, so a formally empty shell has one too.", "Energies are from the Fermi level, and states are counted down to −12 eV, or −17 for Sc 3d, Zr 4d and Al 3p. A shell may have gaps between its marks, so its centre is a mean and needn't be a level. Weight in a distant band can pull a mark far out, and the centre too.", "Densities of states are of both spins, and are converged to about 5%, except beside narrow peaks and in dips. Those at the Fermi level are averaged over about 0.1 eV, so beside a steep edge they take in its tail.", "The rest of the states lies in shells that aren't named, such as most elements' outer s, or in no orbital, as between the atoms. Most metals' empty p shells aren't projected on, so their neighbours' counts and shares take in part of that weight.", "The d shell of Sc is wide enough to take in part of the neighbours' states, so its weight in the filled states and at the Fermi level can be too high.", "These states are calculated without spin–orbit coupling, which would split Au 5d."], "values": {"filled_shells": {"Sc 3d": {"electrons_per_atom": 1.8, "centre_eV": -2.02, "lower_mark_eV": -5.9, "upper_mark_eV": -0.2}, "Zr 4d": {"electrons_per_atom": 3.1, "centre_eV": -2.15, "lower_mark_eV": -6.0, "upper_mark_eV": -0.2}, "Ni 3d": {"electrons_per_atom": 8.8, "centre_eV": -2.35, "lower_mark_eV": -3.2, "upper_mark_eV": -1.2}, "Au 5d": {"electrons_per_atom": 9.5, "centre_eV": -5.62, "lower_mark_eV": -6.3, "upper_mark_eV": -4.4}, "Al 3p": {"electrons_per_atom": 2.5, "centre_eV": -3.12, "lower_mark_eV": -6.8, "upper_mark_eV": -0.6}}, "states_at_the_fermi_level_per_eV_per_atom": 0.53, "mean_states_per_eV_per_atom_in_ranges_from_the_fermi_level": {"−1.5 to 0 eV": 0.69, "−0.3 to 0 eV": 0.69, "0 to 0.3 eV": 0.42, "0 to 1.5 eV": 0.55}, "shares_at_the_fermi_level_percent": {"Zr 4d": 41, "Al 3p": 21, "Sc 3d": 16, "Ni 3d": 6, "Au 5d": 5, "the rest": 11}, "states_at_the_fermi_level_per_eV_per_atom_of_its_element": {"Sc 3d": 0.79, "Zr 4d": 0.99, "Ni 3d": 0.3, "Au 5d": 0.12, "Al 3p": 0.33}}, "structure": {"cell": {"a": 4.019, "b": 11.595, "c": 6.8}, "sites": [["Sc", "2a", 0, 0, 0], ["Zr", "4d", 0, 0.2003, 0.4004], ["Ni", "2a", 0, 0, 0.5992], ["Au", "4e", 0.5, 0.165, 0.101], ["Al", "2b", 0.5, 0, 0.3677], ["Al", "4e", 0.5, 0.1182, 0.7185]], "relaxed_in": "r²SCAN", "starting_structure": "a calculated one from the Open Quantum Materials Database"}, "ground_state": {"method": "r²SCAN", "program": "our DFT code", "energy_above_hull_meV_per_atom": 5, "magnetic_order": "none"}, "notes_on_the_results": {"notes": ["Within 1.5 eV of the Fermi level the density of states, per eV and atom and averaged over about 0.1 eV, is highest (0.99) at +1.15 eV. It stays above half of that from +0.83 to +1.48 eV. Within 1.5 eV of the Fermi level it is lowest (0.28) at +0.65 eV."]}, "run_times": {"this_property": ["Our DFT code, r²SCAN single point with density of states (9 atoms, 324 k-points, 1,936-point k-mesh for the density of states): 41 s on 16 vCPUs (AMD EPYC)."]}}